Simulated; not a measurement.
{"formula": "CaAuZnAl2", "space_group": "Imm2", "property": "Mössbauer parameters", "of": {"nucleus": "197Au"}, "method": {"name": "r²SCAN", "program": "dft", "known_error": "Those of linear gold(I) were 11 to 38% too small, and those of square-planar gold(III) up to 1.9 mm/s off, most of all where the measured one is near zero."}, "notes": ["Spin–orbit coupling is left out, which can move the gradients at and beside Au. In our tests it moved some heavy elements' by next to nothing, and Bi's in Bi₂Se₃ by over half.", "The line was fitted to shifts from −1.47 to +2.45 mm/s, so one outside that range may be further off."], "values": {"sites": {"Au": {"isomer_shift_mm_per_s": null, "quadrupole_splitting_mm_per_s": -1.17, "Vzz_1e21_V_per_m2": -10.5, "asymmetry": 0.57, "Vzz_axis": "along c (towards a neighbouring Al)"}}}, "structure": {"cell": {"a": 4.178, "b": 4.226, "c": 11.283}, "sites": [["Ca", "2a", 0, 0, 0], ["Au", "2a", 0, 0, 0.3931], ["Zn", "2b", 0, 0.5, 0.2493], ["Al", "2a", 0, 0, 0.6148], ["Al", "2b", 0, 0.5, 0.7573]], "relaxed_in": "r²SCAN", "starting_structure": "a calculated one from the Alexandria database"}, "ground_state": {"method": "r²SCAN", "program": "dft", "energy_above_hull_meV_per_atom": 57, "magnetic_order": "none"}, "notes_on_the_results": {"notes": ["The parameters are for atoms at rest. Velocities are for the γ ray of 77.3 keV. The splitting has the sign of eQVzz, for the ground level's tabulated quadrupole moment Q of +547 mb (Stone, IAEA, INDC(NDS)-0833, 2021).", "At Au the isomer shift comes out as +5.41 mm/s.", "At Au, a coarser mesh of k-points changes the quadrupole splitting by 0.11 mm/s.", "By Löwdin's projections in the DFT code, Au's d orbitals hold 9.63 electrons, and dxy + dx²−y² − (dxz + dyz)/2 − dz² is +0.03, with z along the axis of Vzz. These counts move charge from anions to cations, so they compare only between sites with like neighbours, and to about 0.03 electron. A positive imbalance makes Vzz more positive, but uneven p orbitals, which aren't counted, often outweigh it.", "The isomer shift is against a source in Pt, from the density at the nucleus by a straight line that is fitted to the measured shifts of 12 sites. It misses those by nearly a fifth of their range, so the shift isn't given as a value."]}, "run_times": {"this_property": ["r²SCAN single point with electric field gradients (5 atoms, 4,000 k-points): 1.9 min on 4 vCPUs (Intel Xeon).", "r²SCAN single point with electric field gradients on a coarser k-mesh as a check (5 atoms, 1,944 k-points): 22 s on 4 vCPUs (Intel Xeon).", "r²SCAN single point (5 atoms, 864 k-points): 30 s on 4 vCPUs (Intel Xeon).", "Together these used 11 vCPU-minutes."]}}